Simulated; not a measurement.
{"formula": "Sr3Si2As4", "space_group": "C2/c", "property": "point defect", "of": {"defect": "As vacancy", "site": ["As", "8f", 0.245, 0.4334, 0.2523]}, "method": {"name": "HSE06 supercell at one k-point, with the atoms held where r²SCAN+rVV10 left them after a search in PBEsol, and corrected for its size", "program": "VASP 6.6.1, with our DFT code for the band gap and the permittivities, and pydefect 0.10.1 for the correction", "known_error": "This sort of defect wasn't checked systematically, but donors' levels deeper than 0.1 eV were 0.3 eV from measured ones on average, and anion vacancies' 0.5 eV."}, "notes": ["Only the nearest neighbours are listed, so longer bonds may be left out.", "A shallow level's depth isn't the hybrid's own, since the model takes its mass and permittivity from the study in r²SCAN.", "The remaining notes are on the crystal's structure and ground state.", "The gap in r²SCAN+rVV10 is typically 20 to 30% too narrow, by our tests."], "caution": "Some of these results are doubtful; see the notes after them.", "structure": {"cell": {"a": 9.197, "b": 16.824, "c": 7.373, "beta": 122.49}, "sites": [["Sr", "4e", 0, 0.0582, 0.25], ["Sr", "4e", 0, 0.5655, 0.25], ["Sr", "4e", 0, 0.8136, 0.25], ["Si", "8f", 0.1514, 0.3209, 0.3441], ["As", "8f", 0.245, 0.4334, 0.2523], ["As", "8f", 0.2467, 0.1968, 0.2816]], "relaxed_in": "r²SCAN+rVV10", "starting_structure": "a measured one from the Crystallography Open Database"}, "values": {"host_band_gap_eV": 1.49, "stable_charges": [3, 1, 0], "further_charges_may_be_stable": true, "transition_levels": [{"charges": "+3/+1", "above_valence_band_eV": 0.01, "below_conduction_band_eV": 1.49}, {"charges": "+1/0", "above_valence_band_eV": 1.47, "below_conduction_band_eV": 0.03, "kind": "shallow donor"}]}, "ground_state": {"method": "r²SCAN+rVV10", "program": "our DFT code", "energy_above_hull_meV_per_atom": 0, "magnetic_order": "none"}, "notes_on_the_results": {"notes": ["Charges from +3 to −1 were calculated, in a supercell of 54 atoms whose images lie 10.5 Å apart. There, at one mean-value k-point, away from Γ, VASP relaxed ten defect structures with PBEsol, and then, with r²SCAN+rVV10, the best at each charge that the defect held. A relaxation stops, often at its first step in the second functional, once it is predicted to gain under 4 meV more in the first or 8 meV in the second, and that gain is counted. One that runs out of steps may have up to 50 meV left. The size correction (after Kumagai and Oba) uses a static permittivity of 13.2 to 15.1 by axis. Of two sites it is on the one that is lowest at a charge of +1, by 0.23 eV in PBEsol. Its other charges were started only there, and on another site its levels may differ.", "VASP then ran HSE06 on four of the defect's structures and on the perfect cell, with the atoms held. Those are the states that were stable in r²SCAN or might become so, and the hybrid hasn't tested any other charge. The valence-band top is the perfect cell's highest level, moved by r²SCAN's step from its k-point to the true top, and the gap of 1.5 eV is HSE06's by our DFT code.", "As the Fermi level rises through the gap, the defect's charge seems to go from +3 to +1, then 0. (+3/+1) lies 0.01 eV above the valence-band top and 1.49 eV below the conduction-band bottom. It takes more than one electron at once (negative U), and there the charge +2 lies 0.10 eV higher. (+1/0) is shallow: no deeper state of its electron was found, and a hydrogen-like model with a calculated band mass of 0.41 free-electron masses binds it by roughly 0.027 eV. No negative state was found to be stable in the gap.", "Counting from the valence-band top, the study from r²SCAN+rVV10's energies, in the same gap, has (+1/0) shallow, about 0.027 eV from the conduction-band bottom by a hydrogen-like model.", "At a charge of +1, its nearest Si (at first 2.33 Å away) moves about 0.25 Å inwards. At a charge of +3, one Si atom nearby moves 1.1 Å away from the site, and then has 1 Si at 2.27 Å and 3 As at 2.31 to 2.69 Å.", "That near the valence-band top, and at so high a charge, (+3/+1) may not lie in the gap at all, given the error of the correction for the cell's size. No search was made for a distortion that traps its electron on the host's atoms, and one so light is taken to stay free.", "The study in r²SCAN has these doubts, which the hybrid hasn't tested. A separate search, for the crystal's doping limits, found this defect lower, with a formation energy at the valence-band top of 3.63 eV at a charge of −1, though perhaps on another site. So a stable charge or a level may be missing or wrong here."]}, "run_times": {"this_property": ["Our DFT code, r²SCAN single point (18 atoms, 3×3×3 k-mesh): 10 s on 4 vCPUs (AMD EPYC).", "Our DFT code, r²SCAN single point (18 atoms, 90 k-points): 10 s on 16 vCPUs (AMD EPYC).", "Our DFT code, r²SCAN single point with band energies (18 atoms, 3×3×3 k-mesh, bands at 66 k-points): 15 s on 16 vCPUs (AMD EPYC).", "Our DFT code, r²SCAN single point with band energies, 2 runs (18 atoms): 11 s (3×3×3 k-mesh, bands at 5 k-points) and 20 s (40 k-points, bands at 4 k-points) on 4 vCPUs (AMD EPYC).", "Our DFT code, HSE06 single point with band energies (18 atoms, 36 k-points, bands at 5 k-points): 3.0 min on 32 vCPUs (AMD EPYC).", "Our DFT code, r²SCAN DFPT Γ-point phonons, permittivity and Born charges with their ground state (18 atoms, 48 k-points, further k-points of its own for the field's response): 3.0 min on 16 vCPUs (AMD EPYC).", "pydefect, finite-size charge corrections, 14 runs: 2 to 3 s each on 4 vCPUs, summing to 31 s.", "Its runs, timed or not, include those on the perfect crystal, and the semilocal search for the defect's structures."]}}